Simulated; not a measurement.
{"formula": "NiCu2", "space_group": "P-3m1", "property": "magnetic ground state among collinear orders", "method": {"name": "r²SCAN", "program": "dft", "known_error": "On metals of V to Ni other than oxides and halides in our tests, it told rightly whether a magnet has a net moment or is an antiferromagnet in 82 of 96, made strong magnets' net moments 14% too large on average, and gave moments to 13 of 22 that have no magnetic order. Its competing phases and elements may have used any of our builds. Put on one zero, their energies agreed within 0.13 meV per atom in nine of ten, but about one magnetic run in fifty ended in another state."}, "notes": ["The moments are spins alone, and a site's is that within a sphere whose radius is about 0.4 of its atom's shortest bond.", "Plain r²SCAN's moments in the antiferromagnetic metals that we tested were about right where the measured ones are large, but 1 to 2 μB too high where those are about 2 μB or less. Plain r²SCAN also gives moments, small or large, to many metals that have no magnetic order."], "caution": "Some of these results are doubtful; see the notes after them.", "values": {"magnetic_order": "antiferromagnetic", "kind_of_order_is_decided_in_this_method": false, "net_moment_μB_per_formula_unit": 0.0, "site_moments_μB": {"Ni": [0.41, -0.41]}, "list_of_orders": [{"order": "the ground state's order (spins opposed in all of the Ni–Ni pairs at 6.14 Å)", "energy_meV_per_magnetic_atom": -2.4}, {"order": "parallel spins", "energy_meV_per_magnetic_atom": 0}, {"order": "no moments", "energy_meV_per_magnetic_atom": 12.1}]}, "structure": {"cell": {"a": 2.495, "c": 6.144}, "sites": [["Ni", "1a", 0, 0, 0], ["Cu", "2d", "1/3", "2/3", 0.3309]], "relaxed_in": "r²SCAN", "starting_structure": "a calculated one from the Alexandria database"}, "ground_state": {"method": "r²SCAN", "program": "dft", "energy_above_hull_meV_per_atom": 21}, "notes_on_the_results": {"notes": ["By their coarse meshes of k-points, the list's energies can be several meV off.", "The magnetic order is undecided, since the lowest states are too close to rank with confidence. One of them has a net moment of 0.3 μB per formula unit, and the values are for another. Spins are parallel out to 4.99 Å, and opposed in all of the Ni–Ni pairs at 6.14 Å and in none at 6.60 Å. The spins form alternating (001) layers, 6.1 Å apart. DFT often gives a metal weak moments that the real one lacks, so this one's may not be real.", "This is the lowest state found from five collinear starts. The list's distances and energies, per Ni, are from rougher runs with fewer k-points, on the structure relaxed from parallel spins. With the two compared states relaxed and with the full k-points, this state lies 1.4 meV per Ni below parallel spins."]}}